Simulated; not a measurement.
{"formula": "MgGaCrO4", "space_group": "P4_122", "property": "Bader charges", "method": {"name": "r²SCAN+U (U = 1 eV on Cr), with Bader's analysis of the density", "program": "our DFT code", "known_error": "In our tests on over 100 crystals, our DFT code's and VASP's mean charges of an element differed by 0.01 e in the median, and by about 0.3 e at most, in perchlorates, where our DFT code's match a calculation with all the electrons."}, "notes": ["A Bader charge is not an oxidation state: in a salt it's usually smaller, and in an alloy it also counts how the atoms share the space.", "Our own script averages the atoms' charges, and gives any maximum of the density on a bond between two like atoms of a non-metal or metalloid to those atoms.", "The remaining notes are on the crystal's structure and ground state.", "In our tests on oxides, the gap in r²SCAN with a U missed measured ones by 0.5 eV on average, and was about as often too wide as too narrow.", "r²SCAN+U can choose the wrong magnetic order, or give one to a crystal that really has none."], "caution": "The crystal's structure or ground state is in some doubt; see the notes after the results.", "structure": {"cell": {"a": 5.909, "c": 8.326}, "sites": [["Mg", "4c", 0.2492, 0.2492, 0.375], ["Ga", "4a", 0, 0.2498, 0], ["Cr", "4b", 0.5, 0.2518, 0], ["O", "8d", 0.0234, 0.2495, 0.7613], ["O", "8d", 0.2485, 0.4775, 0.9898]], "relaxed_in": "r²SCAN+U (U = 1 eV on Cr)", "starting_structure": "a calculated one from the Open Quantum Materials Database"}, "values": {"mean_charges_e": {"Mg": 1.75, "Ga": 1.98, "Cr": 1.86, "O": -1.4}, "mean_basin_volumes_Å3": {"Mg": 5.2, "Ga": 6.9, "Cr": 7.7, "O": 13.2}}, "ground_state": {"method": "r²SCAN+U", "program": "our DFT code", "energy_above_hull_meV_per_atom": 22, "magnetic_order": "antiferromagnetic"}, "notes_on_the_results": {"notes": ["The remaining notes are on the crystal's structure and ground state.", "The crystal lies 22 meV per atom above another structure of this formula, one from OQMD in space group P4_122 too but with its atoms arranged differently."]}, "run_times": {"this_property": ["Our DFT code, r²SCAN+U single point with Bader charges (56 atoms, 96 k-points, spin-polarised): 93 s on 16 vCPUs (AMD EPYC)."]}}